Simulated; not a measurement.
{"formula": "MgCdTe2", "space_group": "Cm", "property": "dielectric response", "method": {"name": "r²SCAN perturbation theory for the field, and r²SCAN+rVV10 finite displacements for the vibrations, at 0 K", "program": "dft", "known_error": "In our tests against measurements, in r²SCAN, electronic permittivities of main-group and closed-shell compounds were typically 4% too high (65 crystals), and static ones under 20 were 4% off (85, mostly measured at room temperature)."}, "notes": ["The indices and the reflectance, at normal incidence, hold well below the gap and above the vibrations, and the polarisability is by Clausius and Mossotti's relation. A single permittivity is a mean over directions, and the single index and the reflectance follow from the mean electronic permittivity. The principal indices are listed lowest first, and the birefringence is their spread.", "Tensors have x along a and y in the plane of a and b, and a Born tensor is that of the atom at its site's listed position, with a row for each direction of the field. An element's sites are numbered in the structure's order.", "The listed frequencies are harmonic, at Γ and transverse, with each degenerate set given once. Stability away from Γ wasn't calculated.", "The static permittivity is for a cell that keeps its shape, so it leaves out any part from a piezoelectric strain.", "The values leave out spin–orbit coupling.", "The remaining notes are on the crystal's structure and ground state.", "The gap in r²SCAN+rVV10 is typically 20 to 30% too narrow, by our tests.", "With spin–orbit coupling a gap in r²SCAN+rVV10 is usually too narrow, so it needn't be nearer the real one than the gap without."], "values": {"static_permittivity": 8.64, "electronic_permittivity": 6.04, "ionic_permittivity": 2.6, "refractive_index": 2.46, "principal_refractive_indices": [2.45, 2.454, 2.468], "birefringence": 0.018, "reflectance_below_the_gap": 0.178, "electronic_polarisability_Å3_per_formula_unit": 20.3, "static_permittivity_tensor": [[8.63, 0, 0], [0, 8.71, 0], [0, 0, 8.58]], "electronic_permittivity_tensor": [[6.01, 0, -0.01], [0, 6.09, 0], [-0.01, 0, 6.02]], "born_charges_e": [{"site": "Mg1", "mean": 1.93, "tensor": [[1.89, 0, 0.2], [0, 1.88, 0], [-0.11, 0, 2.01]]}, {"site": "Mg2", "mean": 1.93, "tensor": [[1.94, 0, -0.14], [0, 1.83, 0], [0.14, 0, 2.02]]}, {"site": "Cd1", "mean": 2.15, "tensor": [[2.17, 0, -0.18], [0, 2.2, 0], [0.09, 0, 2.07]]}, {"site": "Cd2", "mean": 2.15, "tensor": [[2.14, 0, 0.13], [0, 2.24, 0], [-0.12, 0, 2.06]]}, {"site": "Te1", "mean": -2.07, "tensor": [[-2.01, 0, 0.02], [0, -2.15, 0], [-0.05, 0, -2.06]]}, {"site": "Te2", "mean": -2.05, "tensor": [[-2.01, 0, 0.02], [0, -2.13, 0], [0.01, 0, -2.0]]}, {"site": "Te3", "mean": -2.01, "tensor": [[-2.06, 0, -0.03], [0, -1.93, 0], [0.02, 0, -2.03]]}, {"site": "Te4", "mean": -2.03, "tensor": [[-2.06, 0, -0.02], [0, -1.95, 0], [0.01, 0, -2.08]]}], "infrared_active_frequencies_cm-1": [30, 32, 42, 45, 56, 58, 107, 111, 120, 139, 140, 141, 143, 145, 147, 241, 244, 246, 249, 255, 264], "permittivity_that_each_adds": [0.0, 0.0, 0.07, 0.0, 0.02, 0.09, 0.04, 0.02, 0.01, 0.29, 0.36, 0.16, 0.09, 0.31, 0.05, 0.1, 0.19, 0.26, 0.25, 0.27, 0.04], "other_optical_frequencies_cm-1": [], "highest_polar_longitudinal_frequency_cm-1": 279}, "structure": {"cell": {"a": 15.197, "b": 4.586, "c": 7.92, "beta": 100.07}, "sites": [["Mg", "2a", 0, 0, 0], ["Mg", "2a", 0.2507, 0, 0.7508], ["Cd", "2a", 0.5011, 0, 0.5003], ["Cd", "2a", 0.7504, 0, 0.2471], ["Te", "2a", 0.065, 0, 0.6922], ["Te", "2a", 0.3123, 0, 0.4398], ["Te", "2a", 0.5613, 0, 0.1826], ["Te", "2a", 0.814, 0, 0.9322]], "relaxed_in": "r²SCAN+rVV10", "starting_structure": "a calculated one from the Alexandria database"}, "ground_state": {"method": "r²SCAN+rVV10", "program": "dft", "energy_above_hull_meV_per_atom": 2, "magnetic_order": "none"}, "notes_on_the_results": {"notes": ["Of the 2.60 that the ions add to the mean permittivity, 0.36 comes from the vibration at 140 cm⁻¹ (kinetic energy 54% Te and 46% Cd), 0.31 from that at 145 cm⁻¹ (57% Te and 43% Cd) and 0.29 from that at 139 cm⁻¹ (53% Cd and 47% Te). The polar vibrations' mean frequency, weighted by what each adds and taken over inverse squares, is 148 cm⁻¹. That leaves out those under 58 cm⁻¹, which together add only 0.09.", "The lowest optical vibration's kinetic energy is 49% Cd and 49% Te, and the highest one's 94% Mg."]}, "run_times": {"this_property": ["r²SCAN+rVV10 finite-difference Γ-point phonons with their ground state (8 atoms, 72 k-points): 1.8 min on 16 vCPUs (AMD EPYC).", "r²SCAN DFPT permittivity and Born charges with their ground state (8 atoms, 72 k-points, further k-points of its own for the field's response): 49 s on 16 vCPUs (AMD EPYC).", "Together these used 42 vCPU-minutes."]}}